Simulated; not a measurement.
{"material": "amorphous Ta₈₄Si₁₆ oxide", "family": "optical oxide films and glasses", "design": {"base": "Ta", "second": "Si", "second_percent": 16, "third": null, "third_percent": 0, "fourth": null, "fourth_percent": 0}, "nominal_atomic_percent": {"O": 70.76, "Si": 4.68, "Ta": 24.56}, "method": "One cell of this glass, which learned potentials quenched from the melt and DFT then relaxed. One cell's values scatter about the glass's. Springs kept the hot anions from pairing. So fast a quench leaves more disorder than a real glass has, and the composition may really crystallise or unmix. VASP then calculated the cells in r²SCAN+rVV10 at one k-point, without spin. A learned potential proposes how the ions follow a strain or a field, and directions in which it slides are pinned. That can leave one cell's modulus a fifth too high. The moduli are Voigt's averages, an upper bound. Neighbours are counted within 1.32 times the cation's usual distance to its three nearest anions, and their means are over the cations. The mean bond length averages each kind of bond's median. The formation energy is from the elements' crystals and molecules, with no correction. The electrons' responses are plain r²SCAN's. The spectrum is of independent electrons on a finer mesh, with the empty bands raised by HSE06's shift. Tauc's line is fitted where α is 30,000 to 200,000 per cm, and no gap is given where it ends well below the cells' lowest transitions. The index is at 633 nm, from ε∞ in a finite field, with that spectrum's dispersion.", "check_against_measurements": {"summary": "Against measurements on dense films and bulk glasses of oxides and oxynitrides, this method's mean error, and its root-mean-square error in a change, were: density 1% low and 5% (45 cases); Young's modulus 18% low and 21% (29 cases); index 1% high and 3% (34 cases); dielectric constant κ 3% low and 37% (76 cases); Tauc gap 13% low and 23% (31 cases, and 1 with no value). Over amorphous materials of all sorts, they were 1% high and 2% for 50 bond lengths, and 1% high and 13% for 53 coordination numbers. No formation energy or thermal conductivity was compared.", "properties": {"density": {"bar": "met", "least_change_taken_as_resolved": "12%"}, "Young's modulus": {"bar": "missed, with an error in a change of 21% (23% among films), against a bar of 11% and 64% for predicting no change", "least_change_taken_as_resolved": "26%"}, "refractive index": {"bar": "missed, with an error in a change of 4.1% among films, against a bar of 3.5% and 19% for predicting no change", "least_change_taken_as_resolved": "7%"}, "dielectric constant κ": {"bar": "missed, with an error in a change of 37% (45% among films), against a bar of 15% and 90% for predicting no change", "least_change_taken_as_resolved": "57%"}, "Tauc gap": {"bar": "missed, with an error in a change of 23%, against a bar of 9% and 39% for predicting no change", "least_change_taken_as_resolved": "26%"}, "mean bond length": {"bar": "missed, with an error in a change of 2.7% among films, against a bar of 2% and 22% for predicting no change", "least_change_taken_as_resolved": "4%"}, "mean coordination number": {"bar": "missed, with an error in a change of 13% (15% among films), against a bar of 10% and 69% for predicting no change", "least_change_taken_as_resolved": "17%"}}}, "atoms_in_the_cell": {"O": 68, "Si": 4, "Ta": 24}, "density_g_per_cm3": 6.346, "youngs_modulus_gpa": 71.922, "mean_coordination": 5.25, "mean_bond_length_angstrom": 1.903, "formation_energy_ev_per_atom": -2.996, "static_dielectric_constant": 13.172, "refractive_index": 1.952, "tauc_gap_ev": 4.886, "bulk_modulus_gpa": 56.581, "shear_modulus_gpa": 27.917, "electronic_dielectric_constant": 3.667, "hse06_gap_between_levels_at_gamma_ev": 4.873, "failures": [], "structure_from_the_learned_potential": {"cubic_cell_side_angstrom": 11.379, "positions_angstrom": {"O": [[1.107, 6.294, 8.316], [6.898, 6.573, 8.913], [7.95, 5.196, 10.662], [1.853, 4.807, 5.785], [2.322, 5.605, 10.603], [4.874, 4.978, 10.192], [4.952, 9.031, 4.366], [0.248, 10.899, 11.168], [9.953, 7.242, 10.43], [10.262, 1.648, 11.226], [9.271, 5.676, 5.324], [9.207, 5.404, 7.95], [6.979, 8.704, 10.268], [3.621, 9.82, 0.217], [0.446, 6.284, 0.854], [6.339, 6.847, 3.483], [0.95, 7.517, 3.195], [1.246, 8.178, 10.256], [6.425, 3.812, 7.841], [1.605, 10.092, 4.51], [0.624, 3.185, 7.866], [8.597, 3.377, 3.942], [6.219, 10.87, 1.107], [1.481, 2.347, 5.299], [4.635, 7.748, 10.555], [8.448, 8.129, 5.422], [10.809, 9.74, 5.853], [9.757, 3.367, 6.4], [9.827, 11.27, 8.987], [11.294, 11.217, 2.435], [2.999, 2.549, 3.182], [5.432, 5.948, 1.198], [5.514, 0.857, 7.665], [6.746, 6.122, 6.187], [9.224, 2.458, 9.032], [5.635, 8.606, 1.619], [0.462, 9.771, 8.019], [3.056, 10.471, 7.022], [5.216, 0.262, 10.391], [4.938, 2.079, 1.114], [7.996, 0.607, 10.595], [9.136, 8.213, 7.921], [6.134, 0.552, 3.631], [8.972, 0.397, 4.046], [3.882, 11.017, 2.728], [5.946, 8.44, 6.822], [2.975, 1.665, 8.037], [6.563, 2.843, 10.44], [7.75, 7.193, 1.085], [10.13, 9.128, 3.366], [6.944, 2.148, 5.414], [7.424, 9.674, 3.565], [2.107, 1.102, 0.775], [2.514, 10.964, 9.668], [3.98, 7.026, 8.101], [0.422, 2.518, 2.306], [4.143, 2.859, 5.957], [8.615, 10.609, 6.483], [4.019, 6.507, 5.526], [3.184, 4.499, 7.864], [1.832, 5.043, 2.847], [2.91, 6.911, 1.469], [1.841, 7.868, 6.284], [10.952, 4.709, 9.832], [7.571, 1.802, 1.749], [10.994, 4.192, 4.213], [4.913, 9.706, 9.029], [1.509, 9.387, 1.481]], "Si": [[1.474, 6.436, 2.109], [9.38, 1.106, 9.96], [9.594, 4.121, 4.979], [6.314, 7.116, 1.896]], "Ta": [[3.922, 6.264, 0.006], [6.522, 4.5, 9.607], [9.912, 9.898, 7.657], [5.554, 7.36, 5.176], [7.739, 1.671, 3.654], [2.284, 3.086, 6.885], [5.372, 9.748, 11.088], [3.845, 0.05, 8.472], [6.521, 1.3, 0.187], [8.946, 9.808, 4.685], [8.446, 6.671, 6.685], [0.196, 1.025, 1.083], [2.502, 6.088, 7.053], [5.486, 7.939, 8.543], [1.725, 9.787, 10.99], [3.529, 1.3, 1.986], [1.255, 3.469, 3.732], [8.151, 7.101, 10.607], [0.525, 6.287, 10.273], [5.664, 10.176, 3.037], [5.731, 2.435, 6.729], [10.258, 3.807, 8.238], [1.45, 9.611, 6.394], [0.596, 9.405, 3.09]]}}, "structure_relaxed_by_dft": {"cubic_cell_side_angstrom": 11.32, "positions_angstrom": {"O": [[1.07, 6.227, 8.243], [6.89, 6.554, 8.623], [7.993, 5.298, 10.454], [1.796, 4.73, 5.701], [2.364, 5.483, 10.538], [4.897, 4.997, 9.989], [4.823, 8.913, 4.23], [0.193, 10.811, 11.168], [10.082, 7.233, 10.393], [10.153, 1.651, 11.223], [9.092, 5.626, 5.351], [9.182, 5.394, 7.95], [6.893, 8.694, 10.055], [3.61, 9.767, 0.198], [0.518, 6.219, 0.876], [6.39, 6.809, 3.332], [1.012, 7.439, 3.223], [1.388, 8.081, 10.22], [6.434, 3.751, 7.749], [1.542, 10.058, 4.542], [0.66, 3.127, 7.901], [8.578, 3.334, 3.924], [6.178, 10.826, 1.072], [1.421, 2.274, 5.35], [4.624, 7.709, 10.428], [8.519, 8.097, 5.627], [10.708, 9.841, 5.963], [9.772, 3.357, 6.376], [9.818, 11.245, 8.997], [11.181, 11.098, 2.462], [2.983, 2.512, 3.257], [5.521, 5.883, 1.061], [5.5, 0.784, 7.572], [6.617, 6.022, 6.019], [9.142, 2.465, 8.999], [5.66, 8.562, 1.521], [0.401, 9.586, 8.099], [2.955, 10.535, 7.057], [5.146, 0.295, 10.296], [4.866, 2.095, 1.092], [7.887, 0.586, 10.497], [8.921, 8.169, 8.227], [6.098, 0.539, 3.558], [8.926, 0.368, 4.058], [3.843, 10.928, 2.727], [5.874, 8.359, 6.644], [3.085, 1.807, 8.148], [6.586, 2.908, 10.437], [7.778, 7.259, 0.848], [10.074, 9.025, 3.511], [6.895, 2.12, 5.344], [7.324, 9.58, 3.706], [2.063, 1.075, 0.824], [2.444, 10.981, 9.663], [3.887, 7.055, 7.976], [0.404, 2.455, 2.409], [4.089, 2.809, 5.888], [8.488, 10.543, 6.576], [3.916, 6.412, 5.367], [3.197, 4.535, 7.768], [1.902, 4.966, 2.84], [2.992, 6.85, 1.468], [1.81, 7.876, 6.258], [10.911, 4.651, 9.834], [7.55, 1.807, 1.703], [10.925, 4.273, 4.17], [4.825, 9.676, 8.925], [1.511, 9.317, 1.501]], "Si": [[1.555, 6.373, 2.123], [9.291, 1.13, 9.945], [9.542, 4.123, 4.965], [6.401, 7.076, 1.732]], "Ta": [[3.95, 6.209, 11.278], [6.56, 4.5, 9.483], [9.792, 9.817, 7.761], [5.464, 7.25, 4.997], [7.705, 1.653, 3.617], [2.301, 3.064, 6.885], [5.357, 9.681, 10.98], [3.837, 0.119, 8.524], [6.453, 1.341, 0.193], [8.877, 9.788, 4.777], [8.248, 6.596, 6.737], [0.146, 1.008, 1.143], [2.444, 6.081, 6.94], [5.423, 7.938, 8.396], [1.705, 9.734, 10.954], [3.489, 1.296, 2.023], [1.251, 3.466, 3.819], [8.253, 7.177, 10.287], [0.578, 6.226, 10.243], [5.614, 10.091, 2.97], [5.683, 2.378, 6.665], [10.238, 3.787, 8.228], [1.393, 9.619, 6.445], [0.588, 9.315, 3.124]]}}, "run_times": ["melt and quench on the learned potential PET-MAD-S 1.6, 6 runs (96 to 99 atoms): 4,028 to 7,555 s each on 4 vCPUs (AMD EPYC, Intel Xeon).", "r²SCAN+rVV10 relaxation in VASP, 6 runs (96 to 99 atoms): 290 to 2,237 s each on 16 vCPUs (AMD EPYC, Intel Xeon).", "r²SCAN response to a field in VASP, 4 runs (96 to 99 atoms): 1,345 to 3,105 s each on 16 vCPUs (AMD EPYC, Intel Xeon).", "r²SCAN response to a field in VASP (again, by damped steps, as the Born charges had missed their sum rule), 3 runs (96 to 99 atoms): 4,048 to 5,493 s each on 16 vCPUs (AMD EPYC).", "r²SCAN+rVV10 force constants in VASP, 4 runs (96 to 99 atoms): 587 to 906 s each on 16 vCPUs (AMD EPYC, Intel Xeon).", "r²SCAN+rVV10 elastic constants in VASP, 5 runs (96 to 99 atoms): 754 to 1,738 s each on 16 vCPUs (AMD EPYC, Intel Xeon).", "HSE06 levels in VASP, 4 runs (96 to 99 atoms): 194 to 277 s each on 16 vCPUs (AMD EPYC, Intel Xeon).", "r²SCAN optical spectrum in VASP, 4 runs (96 to 99 atoms): 544 to 1,237 s each on 16 vCPUs (AMD EPYC, Intel Xeon).", "r²SCAN+rVV10 elastic constants in VASP, with no result: 1,776 s on 16 vCPUs (AMD EPYC)."]}